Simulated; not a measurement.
{"formula": "Ba4Bi3O10", "space_group": "I4/mmm", "property": "orbital make-up of the electronic states", "method": {"name": "r²SCAN, with Löwdin's projections of the states", "program": "our DFT code", "known_error": "In our tests on 61 crystals, our DFT code and VASP agreed within 0.05 eV on a centre and 1 point on a share nine times in ten, but another choice of orbitals often changes a share by 10 to 60% of itself, and typically moves a centre by 0.1 eV, or by 0.3 for an early metal's d and 0.7 for a metal's p."}, "notes": ["Our DFT code projects the states on free atoms' orbitals, made orthogonal by Löwdin's method, and our own script averages over energy, so counts and shares are approximate.", "A shell's centre is the mean energy of the middle 80% of its filled states, over all its element's atoms, and its marks are the means around their 10% and 90% points. Its count includes its share of the bonds, so a formally empty shell has one too.", "What a shell has below the lowest energy that is counted, as in the 2s bands of N, O and F, is left out, so its count can be short.", "Energies are from the Fermi level, and states are counted down to −12 eV, or −17 for Ba 5p and Bi 6s. A shell may have gaps between its marks, so its centre is a mean and needn't be a level. Weight in a distant band can pull a mark far out, and the centre too.", "Densities of states are of both spins, and are converged to about 5%, except beside narrow peaks and in dips. Those at the Fermi level are averaged over about 0.1 eV, so beside a steep edge they take in its tail.", "The rest of the states lies in shells that aren't named, such as most elements' outer s, or in no orbital, as between the atoms. Most metals' empty p shells aren't projected on, so their neighbours' counts and shares take in part of that weight.", "The empty d shell of Ba is projected on for the shares, and not for the counts.", "The d shell of Ba is wide enough to take in part of the neighbours' states, so its weight at the Fermi level can be too high.", "These states are calculated without spin–orbit coupling, which would split Ba 5p and Bi 6p."], "caution": "The crystal's structure or ground state is in some doubt; see the notes after the results.", "structure": {"cell": {"a": 4.373, "c": 30.909}, "sites": [["Ba", "4e", 0, 0, 0.296], ["Ba", "4e", 0, 0, 0.4306], ["Bi", "2a", 0, 0, 0], ["Bi", "4e", 0, 0, 0.1427], ["O", "4c", 0, 0.5, 0], ["O", "4e", 0, 0, 0.0706], ["O", "4e", 0, 0, 0.2138], ["O", "8g", 0, 0.5, 0.1414]], "relaxed_in": "r²SCAN", "starting_structure": "a calculated one from the Alexandria database"}, "values": {"filled_shells": {"Ba 5p": {"electrons_per_atom": 5.9, "centre_eV": -12.87, "lower_mark_eV": -13.1, "upper_mark_eV": -12.5}, "Bi 6s": {"electrons_per_atom": 1.4, "centre_eV": -9.07, "lower_mark_eV": -11.8, "upper_mark_eV": -1.0}, "Bi 6p": {"electrons_per_atom": 1.2, "centre_eV": -5.27, "lower_mark_eV": -7.1, "upper_mark_eV": -3.0}, "O 2p": {"electrons_per_atom": 5.1, "centre_eV": -3.34, "lower_mark_eV": -5.8, "upper_mark_eV": -2.3}}, "states_at_the_fermi_level_per_eV_per_atom": 0.15, "mean_states_per_eV_per_atom_in_ranges_from_the_fermi_level": {"−1.5 to 0 eV": 0.092, "−0.3 to 0 eV": 0.14, "0 to 0.3 eV": 0.13, "0 to 1.5 eV": 0.11}, "shares_at_the_fermi_level_percent": {"O 2p": 60, "Bi 6s": 26, "Bi 6p": 6, "Ba 5d": 1, "the rest": 6}, "states_at_the_fermi_level_per_eV_per_atom_of_its_element": {"Ba 5d": 0.009, "Bi 6s": 0.22, "Bi 6p": 0.053, "O 2p": 0.15}}, "ground_state": {"method": "r²SCAN", "program": "our DFT code", "energy_above_hull_meV_per_atom": 22, "magnetic_order": "none"}, "notes_on_the_results": {"notes": ["Within 1.5 eV of the Fermi level the density of states, per eV and atom and averaged over about 0.1 eV, is highest (0.15) at −0.05 eV. It stays above half of that from −0.58 to +1.33 eV. Within 1.5 eV of the Fermi level it is lowest (0.053) at the upper end of that range.", "The remaining notes are on the crystal's structure and ground state.", "Another structure of this formula, one built by analogy with a form of Ba₄Sn₃O₁₀, in space group P-1, lies 22 meV per atom below the crystal.", "By the formula's charges, its Bi has a partly filled s shell, so in the real crystal those ions may split into two valences and open a gap. In our tests BaBiO₃, SrBiO₃ and BiO₂ were metals with one Bi site, but had gaps in lower forms with two."]}, "run_times": {"this_property": ["Our DFT code, r²SCAN single point with density of states, 2 runs (17 atoms, 8×8×8 k-mesh, 15×15×15 k-mesh for the density of states): 46 to 52 s each on 16 vCPUs (AMD EPYC).", "Of these, the runs added for the analysis of the shells (methods run: r²SCAN) used 12 vCPU-minutes.", "Of these, the runs added for the analysis of the Fermi level (methods run: r²SCAN) used 14 vCPU-minutes.", "A calculation may also rest on runs that weren't added for it."]}}